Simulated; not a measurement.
{"material": "amorphous Ge₃₈Ga₂₇Se₃₅", "family": "selector and phase-change alloys", "design": {"base": "Ge", "second": "Ga", "second_percent": 27, "third": "Se", "third_percent": 35, "fourth": null, "fourth_percent": 0}, "nominal_atomic_percent": {"Ga": 27.0, "Ge": 38.0, "Se": 35.0}, "method": "One cell of this glass, which learned potentials quenched from the melt and DFT then relaxed. One cell's values scatter about the glass's. The melts were cooled under a load, which was chosen to bring six trial glasses near their measured densities. So fast a quench leaves more disorder than a real glass has, and the composition may really crystallise or unmix. VASP then calculated the cells in r²SCAN+rVV10 at one k-point, without spin. A cell counts as relaxed if no force is over 0.15 eV/Å. A learned potential proposes how the ions follow a strain or a field, and directions in which it slides are pinned. That can leave one cell's modulus a fifth too high. The moduli are Voigt's averages, an upper bound. Neighbours are counted within 0.4 Å of the sum of their covalent radii but not across four-membered rings, and their means are over the atoms. The mean bond length averages each kind of bond's median. The formation energy is from the elements' crystals and molecules, whose runs had their own cutoff and k-meshes, with no correction. The electrons' responses are plain r²SCAN's. The spectrum is of independent electrons on a finer mesh, with the empty bands raised by HSE06's shift. Tauc's line is fitted where α is 100,000 to 400,000 per cm. The index is at 1550 nm, from that spectrum alone. The index leaves out the defects' absorption, below the Tauc gap or under 0.25 eV in r²SCAN. A nearly gapless cell's index can be a fifth from the others'.", "check_against_measurements": {"summary": "Against measurements on chalcogenide films and glasses, this method's mean error, and its root-mean-square error in a change, were: density 3% low and 4% (32 cases, and 1 with no value); Young's modulus 14% low and 20% (32 cases); index 7% high and 11% (18 cases); dielectric constant κ 4% high and 24% (8 cases, and 2 with no value); Tauc gap 22% low and 29% (27 cases). Over amorphous materials of all sorts, they were 1% high and 2% for 50 bond lengths, and 1% high and 13% for 53 coordination numbers. Between like materials the Tauc gap did no better than predicting no change. There were too few cases to judge dielectric constant κ. No formation energy or thermal conductivity was compared.", "properties": {"density": {"bar": "met", "least_change_taken_as_resolved": "10%"}, "Young's modulus": {"bar": "missed, with an error in a change of 20%, against a bar of 13% and 44% for predicting no change", "least_change_taken_as_resolved": "22%"}, "refractive index": {"bar": "missed, with an error in a change of 11%, against a bar of 3.5% and 22% for predicting no change", "least_change_taken_as_resolved": "13%"}, "mean bond length": {"bar": "missed, with an error in a change of 2.7% among films, against a bar of 2% and 22% for predicting no change", "least_change_taken_as_resolved": "4%"}, "mean coordination number": {"bar": "missed, with an error in a change of 13% (15% among films), against a bar of 10% and 69% for predicting no change", "least_change_taken_as_resolved": "17%"}}, "failed": {"Tauc gap, between like materials": "an error in a change of 29%, against a bar of 9% and 24% for predicting no change"}}, "atoms_in_the_cell": {"Ga": 26, "Ge": 37, "Se": 34}, "density_g_per_cm3": 5.027, "youngs_modulus_gpa": 61.007, "mean_coordination": 3.526, "mean_bond_length_angstrom": 2.469, "formation_energy_ev_per_atom": -0.226, "static_dielectric_constant": 16.354, "refractive_index": 3.603, "tauc_gap_ev": 0.984, "bulk_modulus_gpa": 39.668, "shear_modulus_gpa": 24.527, "electronic_dielectric_constant": 11.566, "hse06_gap_between_levels_at_gamma_ev": 1.085, "failures": [], "structure_from_the_learned_potential": {"cubic_cell_side_angstrom": 13.395, "positions_angstrom": {"Ga": [[5.498, 1.894, 5.069], [12.174, 1.527, 11.018], [6.426, 1.238, 0.091], [3.903, 4.371, 7.873], [11.24, 1.345, 3.368], [0.934, 7.681, 12.124], [2.665, 10.688, 10.543], [4.593, 5.313, 2.225], [8.735, 10.532, 9.163], [12.122, 9.406, 10.527], [5.108, 8.899, 4.365], [0.6, 6.746, 7.872], [1.649, 1.762, 3.054], [4.11, 8.168, 7.552], [4.508, 12.456, 2.889], [0.241, 8.018, 3.975], [7.678, 4.543, 10.237], [2.451, 1.145, 9.586], [0.456, 5.304, 1.659], [4.095, 1.712, 0.735], [3.952, 11.908, 6.934], [9.765, 7.563, 2.797], [9.565, 11.449, 13.1], [10.574, 6.055, 7.327], [12.2, 11.552, 3.131], [13.335, 2.632, 6.929]], "Ge": [[6.69, 13.174, 1.99], [7.579, 3.381, 0.468], [2.153, 2.739, 12.841], [9.805, 11.235, 3.716], [6.077, 9.977, 12.324], [9.448, 9.04, 4.787], [2.675, 9.603, 0.928], [5.94, 3.883, 6.483], [7.815, 7.38, 1.17], [6.304, 5.459, 0.434], [11.445, 12.442, 7.303], [3.192, 7.526, 13.069], [9.393, 2.045, 8.264], [7.875, 11.315, 11.337], [3.884, 4.397, 10.362], [5.864, 7.98, 10.882], [8.29, 11.357, 1.774], [5.771, 5.591, 11.427], [0.263, 9.728, 2.213], [7.422, 1.242, 3.73], [7.485, 5.347, 4.93], [9.169, 13.371, 6.858], [9.427, 0.173, 4.503], [7.651, 11.416, 7.205], [10.678, 5.385, 3.775], [8.015, 3.485, 2.919], [10.727, 9.363, 12.62], [7.739, 8.252, 9.264], [6.621, 9.566, 1.285], [10.907, 8.507, 6.774], [11.695, 8.431, 1.307], [13.22, 1.552, 4.743], [11.051, 10.283, 8.544], [8.963, 1.182, 10.639], [9.066, 3.291, 11.867], [4.517, 10.082, 2.434], [7.19, 9.518, 5.624]], "Se": [[3.294, 9.749, 5.976], [6.852, 0.146, 11.254], [13.331, 8.615, 6.355], [3.97, 3.002, 3.025], [6.499, 7.681, 7.206], [9.208, 6.26, 9.358], [9.952, 4.286, 5.802], [1.724, 4.624, 11.425], [0.378, 2.98, 1.197], [8.838, 7.791, 12.386], [2.496, 6.544, 1.862], [13.053, 7.175, 10.08], [3.79, 0.068, 5.077], [0.596, 10.329, 11.775], [5.727, 12.133, 8.385], [2.546, 13.363, 1.635], [13.171, 5.57, 4.011], [4.361, 2.05, 10.689], [13.18, 12.545, 5.418], [12.107, 13.376, 1.582], [2.349, 2.429, 7.535], [12.475, 6.462, 0.09], [5.077, 6.425, 4.323], [1.053, 0.869, 11.616], [10.455, 3.469, 2.31], [3.98, 11.275, 12.479], [2.714, 6.27, 6.829], [10.694, 13.041, 11.407], [12.544, 0.903, 8.557], [12.645, 4.743, 8.004], [2.161, 12.211, 8.693], [3.586, 8.465, 9.862], [7.035, 2.888, 8.47], [11.424, 3.679, 11.585]]}}, "structure_relaxed_by_dft": {"cubic_cell_side_angstrom": 13.339, "positions_angstrom": {"Ga": [[5.515, 1.899, 5.073], [12.147, 1.485, 11.025], [6.384, 1.23, 0.013], [3.907, 4.374, 7.808], [11.195, 1.355, 3.296], [0.973, 7.54, 12.076], [2.673, 10.628, 10.483], [4.628, 5.254, 2.275], [8.703, 10.46, 9.108], [12.087, 9.423, 10.532], [5.081, 8.842, 4.32], [0.584, 6.723, 7.847], [1.689, 1.785, 3.073], [4.077, 8.13, 7.495], [4.521, 12.444, 2.838], [0.233, 7.978, 3.975], [7.57, 4.459, 10.196], [2.452, 1.126, 9.546], [0.479, 5.258, 1.662], [4.074, 1.681, 0.699], [3.883, 11.862, 6.881], [9.762, 7.565, 2.794], [9.508, 11.423, 13.049], [10.497, 6.001, 7.321], [12.125, 11.526, 3.112], [13.296, 2.642, 6.905]], "Ge": [[6.693, 13.168, 1.944], [7.559, 3.338, 0.477], [2.151, 2.751, 12.766], [9.745, 11.188, 3.716], [6.05, 9.921, 12.281], [9.412, 8.998, 4.799], [2.653, 9.515, 0.932], [5.961, 3.92, 6.437], [7.778, 7.365, 1.213], [6.301, 5.42, 0.464], [11.393, 12.436, 7.27], [3.25, 7.463, 12.995], [9.347, 2.121, 8.212], [7.84, 11.262, 11.284], [3.82, 4.426, 10.3], [5.823, 7.944, 10.846], [8.251, 11.315, 1.775], [5.692, 5.576, 11.414], [0.308, 9.706, 2.218], [7.428, 1.252, 3.714], [7.51, 5.4, 4.865], [9.123, 0.022, 6.844], [9.423, 0.181, 4.494], [7.602, 11.395, 7.193], [10.688, 5.384, 3.764], [7.977, 3.493, 2.909], [10.652, 9.332, 12.579], [7.694, 8.208, 9.222], [6.591, 9.529, 1.314], [10.821, 8.464, 6.779], [11.667, 8.439, 1.298], [13.162, 1.598, 4.701], [11.051, 10.262, 8.514], [8.96, 1.187, 10.554], [9.037, 3.267, 11.832], [4.454, 10.069, 2.434], [7.14, 9.509, 5.593]], "Se": [[3.24, 9.694, 5.917], [6.828, 0.152, 11.116], [13.268, 8.62, 6.335], [4.032, 2.949, 3.047], [6.463, 7.64, 7.16], [9.133, 6.196, 9.354], [9.915, 4.243, 5.756], [1.598, 4.583, 11.303], [0.377, 2.939, 1.214], [8.807, 7.695, 12.363], [2.546, 6.483, 1.839], [12.957, 7.172, 10.047], [3.783, 0.087, 5.035], [0.652, 10.297, 11.785], [5.627, 12.001, 8.378], [2.485, 13.298, 1.648], [13.191, 5.51, 4.031], [4.314, 2.099, 10.727], [13.125, 12.517, 5.393], [12.013, 13.292, 1.498], [2.371, 2.408, 7.479], [12.443, 6.429, 0.097], [5.011, 6.388, 4.38], [1.075, 0.818, 11.593], [10.431, 3.495, 2.281], [3.995, 11.238, 12.424], [2.67, 6.238, 6.759], [10.665, 12.917, 11.283], [12.472, 0.956, 8.523], [12.564, 4.713, 8.006], [2.099, 12.149, 8.645], [3.538, 8.373, 9.819], [6.919, 2.799, 8.426], [11.402, 3.662, 11.527]]}}, "run_times": ["melt and quench on a learned NEP in LAMMPS, and an anneal on PET-MAD-S 1.6, 6 runs (97 to 103 atoms): 1,007 to 1,607 s each on 4 vCPUs (AMD EPYC).", "r²SCAN+rVV10 relaxation in VASP, 6 runs (97 to 103 atoms): 354 to 989 s each on 16 vCPUs (AMD EPYC, Intel Xeon).", "r²SCAN response to a field in VASP, 3 runs (97 to 103 atoms): 1,316 to 1,507 s each on 16 vCPUs (AMD EPYC, Intel Xeon).", "r²SCAN+rVV10 force constants in VASP, 3 runs (97 to 103 atoms): 523 to 703 s each on 16 vCPUs (AMD EPYC, Intel Xeon).", "r²SCAN+rVV10 elastic constants in VASP, 6 runs (97 to 103 atoms): 363 to 1,012 s each on 16 vCPUs (AMD EPYC, Intel Xeon).", "HSE06 levels in VASP, 4 runs (97 to 103 atoms): 108 to 162 s each on 16 vCPUs (AMD EPYC, Intel Xeon).", "r²SCAN optical spectrum in VASP, 4 runs (97 to 103 atoms): 331 to 564 s each on 16 vCPUs (AMD EPYC, Intel Xeon).", "r²SCAN response to a field in VASP, with no result: 120 s on 16 vCPUs (AMD EPYC)."]}